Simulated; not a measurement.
{"formula": "CrCo2Zn", "space_group": "P4/mmm", "property": "optical response and colour of a metal", "method": {"name": "r²SCAN", "program": "dft", "known_error": "In our tests on 21 metals, its reflectance near 633 nm missed the measured one by 4 percentage points in the median, but by 19 to 28 in copper, TiN and AuAl₂, and in an earlier test by 38 in VN."}, "notes": ["The spectrum is that of independent particles, without local fields or spin–orbit coupling. The free electrons' damping isn't calculated, but taken as 0.1 eV. The transitions between bands are smeared by 0.1 eV, and their lifetimes, which would smooth peaks and dips, are left out.", "A reflectance is a flat surface's at normal incidence, and the colour is that of its mirror reflection in daylight. They and ε are means over polarisations. The film is free-standing and has that mean ε, and the sunlight is AM1.5G. The sphere is far smaller than the wavelength, and a value for a range is a mean over photon energy.", "These are the figures of the magnetic order that is given, and can change much with that order. The plasma energy and colour can be far off if the moments are false. Its magnetic order, with its orbitals, has less symmetry than the structure, and so adds to any difference between polarisations. Domains, or warmth, would average that part out.", "The lowest plasmon is taken as the first energy at which ε₁ rises through zero with an ε₂ under 2, or under 5 if that zero is sharp. The strongest peak of energy loss can lie far higher. Over 8 eV ε₁ often grazes zero, so the plasmon can be many eV wide, and another zero could have counted. Its energy hasn't been tested against measurement.", "The remaining notes are on the crystal's structure and ground state.", "r²SCAN puts the magnetic metals Cr, Fe and Co too low in energy beside many of their compounds, so one that has been made can seem unstable, most of all where that element is among its competing phases.", "r²SCAN can give a metal moments that are too large, or that the real one lacks, and can choose the wrong order."], "caution": "The crystal's structure or ground state is in some doubt; see the notes after the results.", "values": {"unscreened_plasma_energy_of_free_electrons_eV": 4.34, "polarisation_of_plasmon_and_onset": "across c", "lowest_plasmon_eV": 13.68, "interband_onset_eV": null, "reflectance_percent": {"450 nm": 60, "550 nm": 60, "633 nm": 60, "650 nm": 59}, "permittivity_at_633_nm": {"ε1": 6.0, "ε2": 34}, "interband_ε2": {"0.5 eV": 43, "0.75 eV": 29, "1 eV": 26, "1.25 eV": 27, "1.5 eV": 29, "2 eV": 34, "3 eV": 19, "5 eV": 7.9}, "colour_CIELAB": {"L*": 82, "a*": 0, "b*": 0, "C*": 0}, "sunlight_absorbed_by_an_opaque_piece_percent": 41, "daylight_through_a_10_nm_film_percent": 14, "width_of_hyperbolic_range_eV": null, "absorption_of_a_small_sphere_in_water_um2_per_um3": {"400 to 700 nm": 10, "700 to 1350 nm": 4.2}, "mean_interband_ε2_from_800_to_2500_nm": 29}, "structure": {"cell": {"a": 2.755, "c": 6.186}, "sites": [["Cr", "1a", 0, 0, 0], ["Co", "2h", 0.5, 0.5, 0.2397], ["Zn", "1b", 0, 0, 0.5]], "relaxed_in": "r²SCAN", "starting_structure": "a calculated one from the Alexandria database"}, "ground_state": {"method": "r²SCAN", "program": "dft", "energy_above_hull_meV_per_atom": 163, "magnetic_order": "antiferromagnetic"}, "notes_on_the_results": {"notes": ["The free electrons' plasma energy is 4.34 eV (4.5 across c and 4.0 along c). The plasmon is given for light polarised across c, where the crystal conducts best. That polarisation's ε₁ first rises through zero at 0.84 eV, but with an ε₂ of 30 that is too damped to count as a plasmon. The lowest zero that is sharp, or has little loss, is the plasmon at 13.68 eV.", "Up to 8 eV, the mean ε₂ of the transitions between bands has a local peak of 34 at 2.0 eV. For light polarised across c, the ε₂ of the transitions between bands is already over 1 at 0.3 eV, the lowest energy that is looked at, so no onset is given. A clear window, in which it stays under 1 just above the plasmon, is looked for only where the plasmon lies under 5 eV.", "At 633 nm, depending on the polarisation, the reflectance runs from 59 to 62%, a contrast of 3 points.", "The absorption of a small sphere of it in water has no strong, clear peak between 0.5 and 5 eV, but rises to 66 μm² per μm³ by 5 eV. The sphere's plasmon needs ε₁ near −3.5 and a small ε₂.", "From 2.06 eV to 2.58 eV, ε₁ is negative for one polarisation and positive for another, and that is the widest of several such stretches. But to count as hyperbolic it has to be larger in size than ε₂ in both, and no such range is 0.05 eV wide. Within that stretch it comes nearest at 2.15 eV, where ε is 0.20 + 32i across c and 2.3 + 29i along c.", "The order of its spins splits polarisations that the structure makes alike, so its contrast between polarisations and any hyperbolic range may owe something to that order, and aren't given as values.", "The remaining notes are on the crystal's structure and ground state.", "In its magnetic order, a distortion strains the crystal by up to 0.9%, which is averaged out in the structure that is given."]}, "run_times": {"this_property": ["r²SCAN single point with independent-particle optics (8 atoms, 972 k-points, 486-point k-mesh for the optics, 123 bands, k·p interpolation between the k-points, spin-polarised): 83 s on 16 vCPUs (AMD EPYC)."]}}